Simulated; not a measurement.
{"formula": "Mg2V2O7", "space_group": "P-1", "property": "surface energy and band edges", "of": {"face": "(0 0 1)", "termination": "O, with O at 0.23 Å, Mg at 0.40 Å and V at 0.92 Å beneath it as cut"}, "method": {"name": "r²SCAN on a slab, with HSE06 for the band edges that are marked so", "program": "dft", "known_error": "In our tests on ten faces, ionisation energies were on average 0.4 eV off in HSE06 and 0.8 in r²SCAN, and up to 1.1 and 1.7 too low (MgO), and seven faces' affinities 0.3 and 0.4 eV off on average, and up to 0.9 and 1.2; the surface energy is untested."}, "notes": ["The band edges are the crystal's own, and leave out the face's states in the gap.", "The cut breaks 15.2 Mg–O (2.10 to 2.21 Å) and 7.6 V–O (2.35 Å) bonds per nm², for the two new faces together.", "The slab is bare and stoichiometric. A learned potential (PET-OMat) chose its cut and starting positions, from which r²SCAN relaxed it, with its middle held. A reconstruction may have been missed.", "The remaining notes are on the crystal's structure and ground state.", "A real form can lie above another if it is made at high pressure or temperature. DFT can also misrank two forms, as r²SCAN puts rutile above anatase, and hcp Co above bcc.", "In our tests on thirteen oxides of pentavalent V, the gap in r²SCAN was from 13% narrower than the measured one to 30% wider, and more often wider."], "structure": {"cell": {"a": 4.93, "b": 5.406, "c": 10.592, "alpha": 101.01, "beta": 102.39, "gamma": 98.56}, "sites": [["Mg", "2i", 0.012, 0.2896, 0.084], ["Mg", "2i", 0.074, 0.2869, 0.5832], ["V", "2i", 0.3575, 0.2906, 0.8634], ["V", "2i", 0.4621, 0.1523, 0.3598], ["O", "2i", 0.1323, 0.4598, 0.7862], ["O", "2i", 0.1925, 0.0783, 0.9329], ["O", "2i", 0.2094, 0.0543, 0.4378], ["O", "2i", 0.2642, 0.6148, 0.5402], ["O", "2i", 0.2929, 0.5812, 0.0448], ["O", "2i", 0.3172, 0.2636, 0.2344], ["O", "2i", 0.3982, 0.1195, 0.7095]], "relaxed_in": "r²SCAN", "starting_structure": "a measured one from the Crystallography Open Database", "slab": {"atoms": 66, "thickness_A": 30.2, "surface_cell": {"a": 4.93, "b": 5.41, "gamma": 98.6}}}, "values": {"surface_energy_J_per_m2": 0.66, "ionisation_energy_eV": 7.52, "electron_affinity_eV": 4.41, "ionisation_energy_hse06_eV": 8.28, "electron_affinity_hse06_eV": 3.96, "gap_at_face_eV": 2.97, "filled_surface_states_above_valence_top_eV": 0.14, "tensile_surface_stress_averaged_over_directions_N_per_m": 1.1, "outer_atoms_move_out_from_slab_middle_A": {"O": 0.08}}, "ground_state": {"method": "r²SCAN", "program": "dft", "energy_above_hull_meV_per_atom": 9, "magnetic_order": "none"}, "notes_on_the_results": {"notes": ["The remaining notes are on the crystal's structure and ground state.", "The crystal lies 9 meV per atom above another structure of this formula, a measured one (COD 9009746) in space group P2_1/c."]}, "run_times": {"this_property": ["The learned potential PET-OMat, first guess at the structure, which DFT may not use (22 atoms): 13 s on 4 vCPUs (AMD EPYC).", "The learned potential PET-OMat, screening and relaxations of candidate slabs, 3 runs (at most 128 atoms): from 1.9 min (1 face) to 9.2 min (16 faces) on 16 vCPUs, summing to 13 min.", "r²SCAN relaxation in a fixed cell, 6 runs (cell with vacuum): from 2.1 min (44 atoms, 8 k-points, 6 steps) to 7.3 min (88 atoms, 8 k-points, 5 steps) on 16 vCPUs, summing to 23 min.", "r²SCAN single point, 10 runs: from 7 s (22 atoms, 60 k-points) to 82 s (88 atoms, 10 k-points, cell with vacuum) on 16 vCPUs, summing to 5.4 min.", "r²SCAN single point, 2 runs (22 atoms, 50 k-points): 13 to 16 s each on 4 vCPUs (AMD EPYC).", "r²SCAN single point with band energies, 3 runs (cell with vacuum): from 53 s (66 atoms, 10 k-points, bands at 22 k-points) to 3.5 min (66 atoms, 20 k-points, bands at 38 k-points) on 16 vCPUs, summing to 7.2 min.", "r²SCAN single point with band energies, 2 runs (22 atoms, bands at 1 k-point): 10 s (24 k-points) and 13 s (32 k-points) on 4 vCPUs (AMD EPYC).", "HSE06 single point with band energies (22 atoms, 24 k-points, bands at 2 k-points): 2.0 min on 16 vCPUs (AMD EPYC).", "HSE06 single point, 3 runs (cell with vacuum): from 5.5 min (44 atoms, 9 k-points) to 76 min (66 atoms, 6 k-points) on 16 vCPUs, summing to 96 min.", "Together these used 39 vCPU-hours.", "These runs were for 3 cuts of its faces together."]}}